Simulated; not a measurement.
{"formula": "Au2(Se2O5)(SeO3)2", "space_group": "C2/c", "property": "point defect", "of": {"defect": "interstitial Au"}, "method": {"name": "r²SCAN supercell at one k-point, searched from several starting structures in PBEsol, relaxed in VASP, given its energies by single points in our DFT code, corrected for its size, and set against HSE06's band edges", "program": "VASP 6.6.1 for the supercells' structures, with our DFT code for their energies, our DFT code for the band edges and the permittivity, and pydefect 0.10.1 for the correction", "known_error": "This sort of defect wasn't checked systematically, but donors' levels deeper than 0.1 eV were 0.4 eV from measured ones on average, and anion vacancies' 0.6 eV; formation energies were 0.5 eV off for Schottky and Frenkel pairs, nearly all in halides, and a like calculation of neutral oxygen vacancies was 0.8 eV off. All those tests but the oxygen vacancies' had VASP's energies for the supercells, and not our DFT code's. The cells weren't relaxed again in our DFT code, which would usually change the energies only slightly. A capture's relaxation and emission peak are more sensitive to that."}, "notes": ["Charges from +3 to +1 were calculated, in a supercell of 102 atoms whose images lie 12.0 Å apart. There, at one mean-value k-point, away from Γ, VASP relaxed nine defect structures with PBEsol, and then, with r²SCAN, the best at each charge that the defect held. A relaxation stops, often at its first step in the second functional, once it is predicted to gain under 4 meV more in the first or 8 meV in the second, and that gain is counted. One that runs out of steps may have up to 50 meV left. The size correction (after Kumagai and Oba) uses a static permittivity of 5.4 to 10.7 by axis.", "Where Au has a partly filled d or f shell, its levels are less sure, since r²SCAN misplaces such a shell.", "The remaining notes are on the crystal's structure and ground state.", "In our tests on compounds of Rh, Ir, Pd, Pt or Au with oxygen or a halogen, the gap in r²SCAN was typically 30 to 50% narrower than HSE06's, which may itself be too wide."], "caution": "Some of these results are doubtful; see the notes after them.", "structure": {"cell": {"a": 20.503, "b": 4.189, "c": 13.412, "beta": 115.25}, "sites": [["Au", "4a", 0, 0, 0], ["Au", "4c", 0.25, 0.25, 0], ["Se", "8f", 0.0757, 0.2509, 0.2486], ["Se", "8f", 0.1675, 0.2377, 0.5877], ["O", "4e", 0, 0.0173, 0.25], ["O", "8f", 0.0342, 0.3575, 0.1096], ["O", "8f", 0.0966, 0.0102, 0.499], ["O", "8f", 0.1285, 0.0451, 0.7537], ["O", "8f", 0.1772, 0.4122, 0.4777], ["O", "8f", 0.2337, 0.0501, 0.1243]], "relaxed_in": "r²SCAN", "starting_structure": "a measured one from the Crystallography Open Database"}, "values": {"host_band_gap_eV": 2.98, "stable_charges": [3, 2, 1, 0], "further_charges_may_be_stable": true, "transition_levels": [{"charges": "+3/+2", "above_valence_band_eV": 0.44, "below_conduction_band_eV": 2.54}, {"charges": "+2/+1", "above_valence_band_eV": 0.77, "below_conduction_band_eV": 2.21}, {"charges": "+1/0", "above_valence_band_eV": null, "below_conduction_band_eV": null}], "formation_energy_with_fermi_level_at_valence_band_top_eV": {"+3": -1.3, "+2": -0.86, "+1": -0.09, "0": null}, "formation_energy_with_fermi_level_in_mid_gap_eV": 1.4, "growth_for_these_energies": {"chemical_potentials_from_elements_at_0_K_eV": {"Au": 0.0}, "in_equilibrium_with": ["elemental Au", "solid SeO₂ from the Materials Project"]}, "unpaired_electrons": {"+3": 0, "+2": 1, "+1": 0}, "capture_of_a_carrier": {"charge_before": 2, "captures": "electron", "zero_phonon_line_eV": 2.21, "relaxation_energy_eV": 0.76, "mean_phonon_energy_meV": null, "huang_rhys_factor": null, "classical_barrier_to_nonradiative_capture_eV": null, "emission_peak_if_radiative_eV": 1.45, "emission_width_at_300_K_eV": 0.5}}, "ground_state": {"method": "r²SCAN", "program": "our DFT code", "energy_above_hull_meV_per_atom": 0, "magnetic_order": "none"}, "notes_on_the_results": {"notes": ["Aligned by the mean electrostatic potential, HSE06's valence-band top lies 0.64 eV below r²SCAN's, and its conduction-band bottom 0.46 eV above r²SCAN's, whose gap is 1.88 eV with the supercell's settings. These values leave out spin–orbit coupling, which widens the ground state's gap by 0.05 eV. Unless it is said below, a deep level stays put while those edges move, so its depth changes by that edge's shift.", "The formation energies and levels are from single points in our DFT code with r²SCAN, at the same k-point, on the structures that VASP relaxed: the perfect cell's and the defect's at charges of +3, +2 and +1. The elements' energies are our DFT code's too, as the chemical potentials are. The structures, the spins, the orbitals that decide which states count, the band masses and the relaxation that follows a capture are VASP's. So are r²SCAN's own gap and band edges above, and the energy by which the perfect crystal traps a carrier, which therefore compares only roughly with the energies here.", "The level (+1/0) isn't settled: at a charge of 0, its electron might trap itself in so polar a crystal, and no distortion that would trap it was calculated. It isn't known whether the defect can turn negative.", "At a charge of +3, it has 4 O at 1.97 to 2.04 Å, and one O atom has moved 2.0 Å towards it. At a charge of +2, with one unpaired electron and 44% of the atoms' spin on one Au, it has 3 O at 2.13 to 2.24 Å and 1 Se at 2.55 Å. At a charge of +1, it has 2 O at 2.02 to 2.06 Å.", "By these energies the crystal can't form from O₂ at 1000 K and 1 bar (−1.10 eV for O), so the growth that needs the least of that gas is taken, whether or not it is the best.", "At a charge of +2 the defect can capture an electron from the conduction-band bottom, which frees 2.21 eV. The atoms then rearrange, by 25.1 amu^½ Å in mass-weighted distance, and give 0.76 eV to phonons, so the emission peaks at 1.45 eV. Of that relaxation, 0.14 eV is the correction for the cell's size, mostly for the ions' polarisation beyond it. The motion and its forces are only those within the cell. An atom moves by 1.5 Å or more, so that distance is too long if a like site lies nearer. By the forces that set off that motion, the phonons' mean energy is 36 meV, and so the Huang–Rhys factor is 21. That makes the band 0.39 eV wide at half its height in the cold, and 0.50 eV at 300 K. The two states' parabolas cross 0.69 eV up, which is the classical barrier to capture without light. Any error in HSE06's gap passes into these energies. One pair of parabolas doesn't describe so long a move, so the phonons' energy, the Huang–Rhys factor and the barrier can't be trusted. This isn't the light of a transition within Au's own d or f shells, which wasn't calculated. The electron is taken from its band's edge, though by this method it first traps itself in this crystal, by 0.47 eV, which would lower the zero-phonon line by as much. In our tests in GaN, this method's emission peaks were 0.15 to 0.9 eV too low.", "These further numbers aren't settled. With a calculated band mass of 1.5 free-electron masses, a hydrogen-like model would bind the electron at a charge of 0 by roughly 0.43 eV, though it doesn't hold for so tight an orbit.", "These numbers aren't settled, and are only for information. With the Fermi level at the valence-band top, the formation energy came out at 2.64 eV or less at a charge of 0. A bound isn't a run's energy, but that of the next charge with a weakly bound carrier added.", "With the Fermi level less than 0.43 eV above the valence-band top its energy is below zero, so it would form until it had pushed the Fermi level back.", "The size correction reaches 2.2 eV, so the energy at a charge of +3 is less sure. The level (+3/+2) lies inside r²SCAN's own valence band, and would leave the gap if it moved with that edge to HSE06's. By this method, the last hole at a charge of +3 is bound hardly more deeply, if at all, than one that traps itself in the perfect crystal, which gains 0.32 eV with its self-interaction avoided. So it may belong or pass to the host, and that charge may not be stable. Each charge's spin was chosen at a k-point that splits degenerate levels, and in PBEsol unless another came close there, so a higher one may be the true one. Only its likeliest places were calculated, so a lower one may have been missed. Only the nearest neighbours are listed, so longer bonds may be left out. HSE06 often makes so wide a gap too narrow, by a few tenths of an eV or, in the widest, by over 2 eV, so levels may lie further from one edge or both than is given, and one just inside the true gap may be missed. The edges' error also passes into the formation energies of charged states, and of those with a shallow or localised carrier."]}, "run_times": {"this_property": ["Our DFT code, r²SCAN single point (34 atoms, 24 k-points): 18 s on 4 vCPUs (AMD EPYC).", "Our DFT code, HSE06 single point with band energies (34 atoms, 24 k-points, bands at 3 k-points): 4.2 min on 32 vCPUs (AMD EPYC).", "Our DFT code, r²SCAN single point with band energies (34 atoms, 48 k-points, bands at 4 k-points): 16 s on 16 vCPUs (AMD EPYC).", "Our DFT code, r²SCAN DFPT Γ-point phonons, permittivity and Born charges with their ground state (34 atoms, 40 k-points, further k-points of its own for the field's response): 3.6 min on 16 vCPUs (AMD EPYC).", "pydefect, finite-size charge corrections, 14 runs: 2 to 4 s each on 4 vCPUs, summing to 36 s.", "Our DFT code, r²SCAN single point, 4 runs (1 k-point): from 38 s (102 atoms) to 2.5 min (103 atoms, spin-polarised, charged cell) on 4 vCPUs (Intel Xeon), summing to 4.5 min.", "Its runs, timed or not, include those on the perfect crystal, and any on an element, but not those behind its hull of competing phases."]}}